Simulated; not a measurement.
{"formula": "MnSeS", "space_group": "R3m", "property": "altermagnetism and spin splitting", "method": {"name": "r²SCAN+rVV10", "program": "dft", "known_error": "Its classing of a given order agreed with a second analysis for all 137 antiferromagnets in our tests, so it is as sure as the calculated order and structure."}, "notes": ["These values belong to the calculated collinear order, which may well not be the real one, and another order would have others.", "The remaining notes are on the crystal's structure and ground state.", "A non-collinear magnetic order, of which none was calculated, may be lower.", "r²SCAN+rVV10 can choose the wrong magnetic order, or give one to a crystal that really has none."], "caution": "The crystal's structure or ground state is in some doubt; see the notes after the results.", "values": {"is_altermagnet": false, "largest_spin_moment_within_a_sphere_μB": 3.02}, "structure": {"cell": {"a": 3.421, "c": 17.693}, "sites": [["Mn", "3a", 0, 0, 0], ["Se", "3a", 0, 0, 0.2501], ["S", "3a", 0, 0, 0.7381]], "relaxed_in": "r²SCAN+rVV10", "starting_structure": "a calculated one from the Alexandria database"}, "ground_state": {"method": "r²SCAN+rVV10", "program": "dft", "energy_above_hull_meV_per_atom": 8, "magnetic_order": "antiferromagnetic"}, "notes_on_the_results": {"notes": ["In the calculated order, spins are opposed in 1/3 of the Mn–Mn pairs at 3.42 Å. The real crystal's pattern can be another.", "It isn't an altermagnet, since a translation takes one spin's atoms to the other's, which makes the two spins' bands the same at every k-point. None of the orders that were searched is one.", "The remaining notes are on the crystal's structure and ground state.", "The crystal's relaxation began in space group Cm with 3 atoms in the primitive cell, and ended within 0.03 Å of the higher symmetry of space group R3m.", "In its magnetic order, a distortion strains the crystal by up to 0.4% and shifts atoms by up to 0.02 Å, which is averaged out in the structure that is given.", "Calculated moments can open a gap as narrow as this crystal's in one that is really a metal, as r²SCAN's do in TaSe₂, though a real gap may also be wider."]}}